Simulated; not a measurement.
{"title": "Further dissociation, on bare Co(0001): first MoCl₅ dissociates at its bond to Cl; and in this step the fragment gives Cl to the face", "sort": "further dissociation", "process": "Steps of this sort occur in chemical vapour and atomic layer deposition. These molecules and this surface are one of many combinations that were calculated for comparison, and need not be a working process.", "equation": "MoCl₄* → MoCl₃* + Cl*", "notation": "A star marks what is bound to the surface.", "surface": "bare Co(0001), carrying the product of MoCl₅ → MoCl₄* + Cl*. Its Mo atom is bonded to seven Co of the face's own", "molecules": ["MoCl₅, molybdenum pentachloride"], "series": [{"series": "on several surfaces: first MoCl₅ dissociates at its bond to Cl; and in this step the fragment gives Cl to the face", "what_changes": "the surface", "here": "bare Co(0001)"}, {"series": "on bare Co(0001): first MCl₅ dissociates at its bond to Cl; and in this step the fragment gives Cl to the face", "what_changes": "the central atom M", "here": "Mo"}, {"series": "on bare Co(0001): first a precursor of Mo dissociates at its bond to Cl; and in this step the fragment gives Cl to the face", "what_changes": "the rest of the precursor", "here": "MoCl₅"}, {"series": "on bare Co(0001): MoCl₅ loses one Cl after another, the first as it arrives from the gas", "what_changes": "the number of ligands already lost", "here": 1}], "method": {"slab": "The slab was cut from the bulk crystal, with 4 atomic layers. The lowest 2 are held at the bulk's places. The cell has r²SCAN+rVV10's own lattice constants. For this record DFT relaxed all but the 32 held atoms of the slab's 70 (Co₆₄MoCl₅), in a periodic cell of 9.85 by 9.85 Å at 120° (0.84 nm²) that is 22.5 Å high.", "dft": "Plane-wave PAW DFT in our DFT code, with a cutoff of 510 eV (around which the plane waves fade out), a 3×3 mesh of k-points shifted from Γ by 0.5 and 0.5 of a step, Gaussian smearing of 0.2 eV and a dipole correction. Structures were converged on r²SCAN+rVV10's own forces, to 0.03 eV/Å unless a doubt says otherwise, by our optimiser, in which a learned potential only chooses the next point. Each energy is then a single point with a search for lower electronic states, magnetic ones included. That search keeps the metal's magnetic order.", "search": "Paths were searched with the potential PET-OMat (PET-OMat-S 1.0, learned from PBE with spin), with D3(BJ) added. From 12 choices of reacting atoms it relaxed 198 poses with the bonds half made, tried to climb from 30 of them to saddles, and drove the bonds from 20 other starts, and found 29 paths, repeats included. The choices were of these sorts: towards a Co atom bonded to one Cl, nine Co and one Mo; towards a Co atom bonded to nine Co; towards a Co atom bonded to one Cl and nine Co. A second learned potential made 147 further searches for saddles. 3 of the lowest paths were then tried in DFT. The record gives one that runs downhill from the gas if there is one, and otherwise the lowest, preferring those without side reactions. Each saddle has a negative curvature in DFT, and was followed down on both sides. A lower path, or another reaction altogether, may exist.", "zero_point_terms": "They are harmonic, from the vibrations of 8 atoms at and around the reacting bonds, with all the others held. Each is for r²SCAN+rVV10's own states, and needn't suit a method whose value is between others.", "warnings": "The optimiser's points go through the program's interface for dynamics, which can warn of a trajectory's energy whenever the search jumps to an unrelated structure. A real change of electronic state at a given structure shows against its single point, and is then listed as a doubt."}, "known_errors": ["This sort of step hasn't been checked against measurements. Where 17 of our saddles' energies from the gas were set against experiments, mostly for small molecules on silicon and metals, r²SCAN+rVV10 was off by 0.38 eV on average (70% of their mean size), and too low in 16. On the same structures the error was 0.30 eV (55%) in rev-vdW-DF2, 0.28 eV (51%) in RPBE.", "In 97 random steps of this kind, searched with one potential, a second search with twice the tries found a path more than 0.1 eV lower, or one with no barrier, in 16, where barriers averaged 0.9 eV. Three slower ones hadn't ended, and neither search can find a mechanism that wasn't among its routes.", "On our structures, mostly of non-metals, VASP's single points repeated 133 of r²SCAN+rVV10's barriers to 0.008 eV on average (1% of their mean size), and 159 reaction energies to 0.012 eV (1%). A finer k-mesh moved such values by under 0.01 eV on average (under 1%), and by 0.17 eV at most.", "Energies are electronic ones, extrapolated to no smearing, with no zero-point, thermal or entropy terms and no spin–orbit coupling. They hold for this slab and coverage, and the slab's size wasn't varied for this case."], "reacting_bonds": {"site_and_mechanism": "towards a Co atom bonded to nine Co", "bonds_to_break": ["Mo65–Cl67"], "pairs_that_the_search_drew_together": ["Cl67–Co50"]}, "outcome": "One saddle was found on the path.", "values": [{"quantity": "barrier", "definition": "The energy of the saddle less that of the surface before the step.", "eV": {"r²SCAN+rVV10": 0.26, "rev-vdW-DF2": 0.22, "RPBE": 0.14}, "agreement": "The slab's 2 methods with dispersion span 0.04 eV, or 15% of r²SCAN+rVV10's value.", "zero_point_term_to_add_eV": {"r²SCAN+rVV10": -0.01}}, {"quantity": "reverse barrier", "definition": "The energy of the saddle less that of the path's end.", "eV": {"r²SCAN+rVV10": 0.03, "rev-vdW-DF2": -0.03, "RPBE": 0.04}, "agreement": "The slab's 2 methods with dispersion lie on both sides of zero, and span 0.06 eV.", "zero_point_term_to_add_eV": {"r²SCAN+rVV10": 0.0}}, {"quantity": "largest rise", "definition": "Each method's own largest rise from one state to a later one, between the reactants and the products, among the states that it calculated. In r²SCAN+rVV10 it's from the surface before the step to the saddle.", "eV": {"r²SCAN+rVV10": 0.26, "rev-vdW-DF2": 0.25, "RPBE": 0.14}, "agreement": "The slab's 2 methods with dispersion span 0.01 eV, or 4% of r²SCAN+rVV10's value.", "zero_point_term_to_add_eV": {"r²SCAN+rVV10": -0.01}}, {"quantity": "reaction energy", "definition": "The energy of the path's end less that of the surface before the step. It's negative where the step releases energy. The product is the minimum in which this path ends, and may not be the lowest.", "eV": {"r²SCAN+rVV10": 0.23, "rev-vdW-DF2": 0.25, "RPBE": 0.1}, "zero_point_term_to_add_eV": {"r²SCAN+rVV10": -0.01}}, {"quantity": "reaction energy to the lowest product found", "definition": "The same equation's energy, to the lowest product found, which DFT relaxed from a like state that this or another case had reached on the same face. This case's series take this value. In it Mo65 is bonded to Co51, Cl69, Cl70, Co56, Cl68, Co55 and Co52; Cl67 is bonded to Co57, Co58 and Co62.", "eV": {"r²SCAN+rVV10": 0.16, "rev-vdW-DF2": -0.13, "RPBE": -0.28}}], "rate_constants": {"about": "log₁₀ of rates in s⁻¹ over one saddle at one site, by harmonic transition-state theory. Each takes its method's energies, and r²SCAN+rVV10's quantum vibrations of the atoms that the zero-point terms cover, with those under 50 cm⁻¹ raised to that. The spread is that of the methods with dispersion. It isn't the whole error, since tunnelling, other paths, anharmonic motion and the other atoms' entropy are left out. None is given where a barrier is too low for the theory, or from a molecule that the method binds by under 3kT. They haven't been checked against measurements, and aren't rates of growth or etching.", "tables": [{"of": "From the surface before the step over the saddle.", "rates": [{"celsius": 100, "log10_per_second": {"r²SCAN+rVV10": 9.6, "rev-vdW-DF2": 10.2, "RPBE": 11.2}, "spread_in_decades": 0.6}, {"celsius": 200, "log10_per_second": {"r²SCAN+rVV10": 10.3, "rev-vdW-DF2": 10.8, "RPBE": 11.6}, "spread_in_decades": 0.5}, {"celsius": 300, "log10_per_second": {"r²SCAN+rVV10": 10.8, "rev-vdW-DF2": 11.2, "RPBE": 11.8}, "spread_in_decades": 0.4}, {"celsius": 400, "log10_per_second": {"r²SCAN+rVV10": 11.1, "rev-vdW-DF2": 11.5, "RPBE": 12.0}, "spread_in_decades": 0.4}]}]}, "notes": ["rev-vdW-DF2's values are less sure, since the program warned of the saddle and the path's end (changed order)."], "states": {"about": "All of these are r²SCAN+rVV10's, unless a key names another method. An atom's number is its place in the cell, and a bonded neighbour is any atom within about 1.3 times the sum of the covalent radii, which at a saddle can be a mere contact. Energies count from the surface before the step, with any arriving gas far away. An imaginary wavenumber is from DFT's curvature along a direction that the optimiser's model gave, so its size is a lower limit. Atoms' moments are Hirshfeld's. A d band's centre is taken from 10 eV below the Fermi level to 5 eV above. The dipole is the whole cell's, and is positive where its positive end is on top.", "in_order": [{"state": "the surface before the step", "is": "a minimum", "energy_eV": 0.0, "lengths_Å": {"Mo65–Cl67": 2.41, "Cl67–Co50": 3.52}, "bonded_neighbours_Å": {"Co50": "9 Co at 2.35 to 2.49", "Mo65": "Co56 2.21, Co60 3.03, Co57 3.06, Co55 3.07, Co51 3.08, Cl68 2.40, Cl69 2.41, Cl67 2.41, Cl70 2.51", "Cl67": "Co51 2.39, Mo65 2.41"}, "bader_charges_e": {"Co50": 0.04, "Mo65": 1.26, "Cl67": -0.58}, "moments_muB": {"cell": 116.97, "Co50": 1.87, "Mo65": 1.2, "Cl67": 0.06}, "work_function_eV": 5.08, "d_band_centres_from_the_fermi_level_eV": {"Co50": -1.87, "Mo65": -0.45}, "cell's_moment_by_method_muB": {"r²SCAN+rVV10": 117.0, "rev-vdW-DF2": 106.3, "RPBE": 107.8}, "dipole_e_Å": 0.03}, {"state": "the path's start", "is": "a minimum", "energy_eV": 0.0, "lengths_Å": {"Mo65–Cl67": 2.42, "Cl67–Co50": 3.5}}, {"state": "the saddle", "is": "a saddle", "energy_eV": 0.26, "lengths_Å": {"Mo65–Cl67": 3.3, "Cl67–Co50": 2.39}, "imaginary_wavenumber_per_cm": 27, "bonded_neighbours_Å": {"Co50": "Cl67 2.39, 9 Co at 2.39 to 2.52", "Mo65": "Co56 2.23, Co51 2.86, Co55 2.93, Co52 3.00, Cl69 2.31, Cl70 2.36, Cl68 2.39", "Cl67": "Co51 2.33, Co62 2.38, Co50 2.39"}, "bader_charges_e": {"Co50": 0.16, "Mo65": 1.25, "Cl67": -0.56}, "moments_muB": {"cell": 116.53, "Co50": 1.85, "Mo65": 1.12, "Cl67": 0.08}, "work_function_eV": 5.1, "dipole_e_Å": 0.02, "other_bonds_since_the_reactants": "Co62–Cl67 formed, and Co53–Cl69, Co59–Cl70 and Co60–Cl70 parted"}, {"state": "the path's end", "is": "a minimum", "energy_eV": 0.23, "lengths_Å": {"Mo65–Cl67": 3.88, "Cl67–Co50": 2.35}, "bonded_neighbours_Å": {"Co50": "Cl67 2.35, 9 Co at 2.39 to 2.53", "Mo65": "Co56 2.23, Co57 3.04, Cl69 2.29, Cl68 2.34, Cl70 2.34", "Cl67": "Co62 2.32, Co50 2.35, Co51 2.36"}, "bader_charges_e": {"Co50": 0.16, "Mo65": 1.3, "Cl67": -0.56}, "moments_muB": {"cell": 116.69, "Co50": 1.84, "Mo65": 1.14, "Cl67": 0.1}, "work_function_eV": 5.06, "dipole_e_Å": 0.04, "other_bonds_since_the_reactants": "Co62–Cl67 formed, and Co53–Cl69, Co59–Cl70 and Co60–Cl70 parted"}]}, "structures": {"about": "Positions in Å of the reacting groups and the atoms that hold them, with the vacuum along +z. The slab is periodic in its plane, so two bonded atoms may be printed a cell apart. The minima and saddles are r²SCAN+rVV10's.", "the path's start": "Co50 0.00 2.88 11.95; Co51 -1.22 4.97 12.14; Co62 -2.49 2.85 11.96; Mo65 0.13 7.04 13.97; Cl67 -1.04 5.00 14.52", "the saddle": "Co50 0.02 2.87 12.03; Co51 -1.21 4.99 12.01; Co62 -2.50 2.84 12.04; Mo65 -0.10 6.72 14.00; Cl67 -1.25 3.63 13.90", "the path's end": "Co50 0.03 2.86 12.04; Co51 -1.23 5.01 12.03; Co62 -2.50 2.85 12.03; Mo65 0.09 7.17 14.05; Cl67 -1.27 3.54 13.88"}, "run_times": ["search for the lowest product with the learned potential PET-OMat and D3(BJ), 2 runs (70 atoms): 104 to 220 s each on 16 vCPUs (AMD EPYC).", "first guesses at the step's saddles with the learned potential PET-OMat and D3(BJ), 2 runs (70 atoms): 164 s each on 16 vCPUs (AMD EPYC).", "relaxations with a learned potential, and not DFT, 2 runs (70 atoms): 18 to 41 s each on one shared H100.", "checks of the proposed structures with the learned potential PET-OMat and D3(BJ), 3 runs (70 atoms): 17 to 78 s each on 8 vCPUs (AMD EPYC).", "r²SCAN+rVV10 relaxation in our DFT code, with the learned potential PET-OMat choosing the steps, 11 runs (64 to 70 atoms): 479 to 1,273 s each on 16 vCPUs (AMD EPYC).", "r²SCAN+rVV10 single point in our DFT code, with a search for lower electronic states, 14 runs (64 to 70 atoms): 305 to 1,354 s each on 16 vCPUs (AMD EPYC, Intel Xeon).", "r²SCAN+rVV10 relaxation of a molecule in our DFT code, with the learned potential PET-MAD choosing the steps (6 atoms): 71 s on 8 vCPUs (AMD EPYC).", "r²SCAN+rVV10 single point of a molecule in our DFT code, with a search for lower electronic states (6 atoms): 48 s on 8 vCPUs (AMD EPYC).", "search for the step's paths with the learned potential PET-OMat and D3(BJ) (70 atoms): 1,960 s on 16 vCPUs (AMD EPYC).", "searches for saddles and their ends with a learned potential, and not DFT, 3 runs (70 atoms): 9 to 64 s each on one shared H100.", "turning groups about their bonds, with no energies: 1 s on 4 vCPUs (AMD EPYC).", "r²SCAN+rVV10 search for saddles and their ends in our DFT code, with the learned potential PET-OMat choosing the steps (70 atoms): 38,315 s on 16 vCPUs (AMD EPYC).", "rev-vdW-DF2 single point in our DFT code, with a search for lower electronic states, 2 runs (70 atoms): 149 to 430 s each on 16 vCPUs (AMD EPYC, Intel Xeon).", "RPBE single point in our DFT code, with a search for lower electronic states, 2 runs (70 atoms): 178 to 186 s each on 16 vCPUs (AMD EPYC).", "rev-vdW-DF2 single points on 2 structures in our DFT code, with a search for lower electronic states (70 atoms): 863 s on 16 vCPUs (Intel Xeon).", "RPBE single points on 2 structures in our DFT code, with a search for lower electronic states (70 atoms): 707 s on 16 vCPUs (AMD EPYC).", "r²SCAN+rVV10 force constants by finite differences in our DFT code, 3 runs (70 atoms): 4,280 to 7,423 s each on 16 vCPUs (Intel Xeon)."]}